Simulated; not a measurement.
{"formula": "La3GdN4", "space_group": "P1", "property": "refractive index and optical absorption", "method": {"name": "r²SCAN by independent particles, moved to HSE06's gap, without excitons, local fields, phonons or spin–orbit coupling", "program": "dft", "known_error": "We have no test on magnets, and in our tests on 54 other crystals with direct gaps over 1.2 eV, it missed the refractive index measured below the gap by 3% on average."}, "notes": ["In a magnet one shift for all transitions is crude, and those within an ion's own shell, which colour many such crystals, are missing. r²SCAN misplaces the f levels of La and Gd, so the transitions from or to them are unreliable.", "The onsets share the error of HSE06's gap. In our tests on 150 semiconductors to which it gave 1 to 4 eV, HSE06 missed the measured gap by 0.3 eV on average, and was up to about 1 eV too narrow in ionic ones.", "Coordinates of k are in the reciprocal axes of the conventional cell.", "The remaining notes are on the crystal's structure and ground state.", "r²SCAN can choose the wrong magnetic order, or give one to a crystal that really has none."], "caution": "The crystal's structure or ground state is in some doubt; see the notes after the results.", "structure": {"cell": {"a": 6.344, "b": 6.352, "c": 7.482, "alpha": 90.3, "beta": 90.3, "gamma": 108.05}, "sites": [["La", "1a", 0, 0, 0], ["La", "1a", -0.0027, 0.4975, 0.7503], ["La", "1a", 0.4966, 0.4973, 0.5058], ["La", "1a", 0.4997, 0.9993, 0.2562], ["La", "1a", 0.5025, 0.5027, 0.9983], ["La", "1a", 1.0018, 0.5024, 0.2575], ["Gd", "1a", 0.0009, 0.9993, 0.5082], ["Gd", "1a", 0.5011, 0, 0.7479], ["N", "1a", 0.2058, 0.2095, 0.2703], ["N", "1a", 0.217, 0.7142, 0.0064], ["N", "1a", 0.2218, 0.7324, 0.5073], ["N", "1a", 0.2236, 0.2122, 0.7443], ["N", "1a", 0.7073, 0.2108, -0.0077], ["N", "1a", 0.7209, 0.7316, 0.7545], ["N", "1a", 0.7223, 0.2107, 0.5175], ["N", "1a", 0.7182, 0.7155, 0.2562]], "relaxed_in": "r²SCAN", "starting_structure": "a guess, made by putting other elements into another crystal's structure, and relaxing or resizing it with learned potentials"}, "values": {"refractive_index_at_long_wavelengths": 2.87, "electronic_permittivity": 8.22, "refractive_index_at_589_nm": 3.4, "refractive_index_at_589_nm_by_polarisation": {"at 57° from a": 3.25, "at 35° from b": 3.51, "at 23° from c": 3.48}, "birefringence_at_long_wavelengths": 0.248, "birefringence_at_589_nm": 0.257, "abbe_number": null, "onset_of_direct_absorption_at_1_per_μm_eV": 1.64, "onset_above_band_gap_eV": 0.07, "onset_of_direct_absorption_at_10_per_μm_eV": 2.02, "direct_absorption_at_589_nm_per_μm": 12, "efficiency_of_an_ideal_solar_cell_0.5_μm_thick_by_direct_absorption_percent": 28.0}, "ground_state": {"method": "r²SCAN", "program": "dft", "energy_above_hull_meV_per_atom": 23, "magnetic_order": "ferromagnetic", "kind_of_order_is_decided_in_this_method": false}, "notes_on_the_results": {"notes": ["Every transition is moved up by 0.47 eV, which makes the least direct gap 1.61 eV, as in HSE06. The band gap in HSE06 is 1.57 eV, and without phonons nothing is absorbed between the two.", "The transition across r²SCAN's least direct gap, at a point near k = (0.43, −0.43, 0), is weak: its Kane energy 2|p|²/m is 0.66 eV, as a mean over polarisations. The first transition at that point whose mean Kane energy is 1 eV or more lies 0.19 eV higher.", "Some polarisation reaches 1 per μm at 1.61 eV, and at 1.87 eV all of them do, a spread of 0.26 eV. The first polarisation lies at 36° from b and the last at 51° from c, 90° apart.", "Up to 9 eV, the mean ε₂, smoothed by 0.1 eV, has peaks of 6.2 at 3.1 eV and 7.0 at 5.7 eV.", "Light of 589 nm lies above the direct gap, so the index there is the real part of a complex one, which we haven't tested and which can change fast with the wavelength. The mean index doesn't rise from 656 nm to 486, where it is 3.45 and 3.21, so it has no Abbe number.", "Sunlight (AM1.5G) offers 26.6 mA/cm² above the band gap of 1.57 eV, of which a film 500 nm thick on a mirror, with no reflection at its front, absorbs 24.0. With only the radiative loss of a perfect absorber with that gap, a film's efficiency would be 28.0%.", "The remaining notes are on the crystal's structure and ground state.", "The crystal's structure is within 0.1 Å of space group Pc.", "The magnetic order is undecided, since the lowest states are too close to rank with confidence.", "The gap depends on the order: in r²SCAN and on the same k-points, another state, with opposed spins and no net moment, has a gap that is 0.09 eV wider.", "At its size, the gap in r²SCAN is typically 20 to 40% too narrow, by our tests, and can be under half the real one."]}, "run_times": {"this_property": ["HSE06 single point with band energies (16 atoms, 32 k-points, bands at 6 k-points, spin-polarised): 3.5 min on 16 vCPUs (Intel Xeon).", "r²SCAN single point with independent-particle optics (16 atoms, 144 k-points, 72-point k-mesh for the optics, 232 bands, k·p interpolation between the k-points, spin-polarised): 4.3 min on 16 vCPUs (Intel Xeon).", "r²SCAN single point with independent-particle optics (16 atoms, 144 k-points, 1 k-point for the optics, 119 empty bands, spin-polarised): 3.9 min on 16 vCPUs (Intel Xeon).", "Together these used 3.1 vCPU-hours."]}}